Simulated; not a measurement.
{"formula": "KMnSbI6", "space_group": "P312", "property": "Mössbauer parameters", "of": {"nucleus": "121Sb"}, "method": {"name": "r²SCAN+rVV10", "program": "dft", "known_error": "In our tests its isomer shifts missed 16 measured ones by 0.5 mm/s on average, and its quadrupole couplings missed 83 measured ones of various elements, three of them Sb's, by 10% in the median."}, "notes": ["The parameters are for atoms at rest. Velocities are for the γ ray of 37.13 keV. They are calculated without the U, on the structure and in the magnetic order that r²SCAN+U+rVV10 gave. The coupling is eQVzz, for the ground level's tabulated quadrupole moment Q of −543 mb (Stone, IAEA, INDC(NDS)-0833, 2021).", "The hyperfine field rests on the calculated magnetic order, leaves out its orbital and dipolar parts, and isn't given as a value. At Sb in Pd₂MnSb it was 15% too large (Phys. Rev. C 13, OSTI 7362589).", "The isomer shift is against InSb, from the density at the nucleus by a straight line that is fitted to the measured shifts of 16 sites. In our tests that line put InSb itself at +0.47 mm/s, and not at zero. How well it ranks similar crystals hasn't been tested.", "Spin–orbit coupling is left out, which can move the gradients at and beside Sb and I. In our tests it moved some heavy elements' by next to nothing, and Bi's in Bi₂Se₃ by over half.", "The gradients are those of the magnetic state, whose order, uneven filling of the orbitals or slight distortion can give a site a gradient or an asymmetry that the structure's symmetry forbids.", "The remaining notes are on the crystal's structure and ground state.", "In our tests on five chlorides and bromides, the gap in r²SCAN with a U was up to 1.5 eV too narrow.", "With spin–orbit coupling a gap in r²SCAN+U+rVV10 is usually too narrow, so it needn't be nearer the real one than the gap without.", "r²SCAN+U+rVV10 can choose the wrong magnetic order, or give one to a crystal that really has none."], "caution": "The crystal's structure or ground state is in some doubt; see the notes after the results.", "values": {"sites": {"Sb": {"isomer_shift_mm_per_s": -8.53, "quadrupole_coupling_mm_per_s": 0.13, "Vzz_1e21_V_per_m2": -0.31, "asymmetry": 0.06, "Vzz_axis": "along c", "contact_hyperfine_field_T": null}}}, "structure": {"cell": {"a": 7.625, "c": 7.42}, "sites": [["K", "1a", 0, 0, 0], ["Mn", "1d", "1/3", "2/3", 0.5], ["Sb", "1f", "2/3", "1/3", 0.5], ["I", "6l", 0.0114, 0.3729, 0.7316]], "relaxed_in": "r²SCAN+U+rVV10 (U = 1.7 eV on Mn)", "starting_structure": "a calculated one from the Alexandria database"}, "ground_state": {"method": "r²SCAN+U+rVV10", "program": "dft", "energy_above_hull_meV_per_atom": 37, "magnetic_order": "antiferromagnetic"}, "notes_on_the_results": {"notes": ["At Sb the calculation gives a contact hyperfine field of size 2.0 T.", "By Löwdin's projections, Sb's valence shell holds 1.98 s and 2.39 p electrons, of which the p orbital along the axis of Vzz holds 0.80 electrons, and the two across it 0.80 each on average. These counts move charge from anions to cations, so they compare only between sites with like neighbours, and to about 0.03 electron. In our tests an imbalance of under 0.2 electron followed the gradient poorly. In a few test crystals an s electron was worth about −19 mm/s of shift, and a p electron +1.", "The remaining notes are on the crystal's structure and ground state.", "The spins lie 7.4 Å or more apart and hardly couple, so they would be paramagnetic at all but the lowest temperatures.", "The ground state's band edges weren't searched for again with spin–orbit coupling, so its gap with that may be too wide."]}, "run_times": {"this_property": ["r²SCAN+rVV10 single point, 2 runs (18 atoms, spin-polarised): 26 s (18 k-points) and 59 s (72 k-points) on 16 vCPUs (Intel Xeon).", "r²SCAN+rVV10 single point with electric field gradients (18 atoms, 72 k-points, spin-polarised): 85 s on 16 vCPUs (Intel Xeon).", "r²SCAN+rVV10 single point (18 atoms, 72 k-points, spin-polarised): 3.2 min on 16 vCPUs (Intel Xeon).", "Together these used 96 vCPU-minutes."]}}